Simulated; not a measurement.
{"formula": "Li3MnZr2Se6", "space_group": "C2/m", "property": "magnetic ground state among collinear orders", "method": {"name": "r²SCAN", "program": "dft", "known_error": "On metals of V to Ni other than oxides and halides in our tests, it told rightly whether a magnet has a net moment or is an antiferromagnet in 82 of 96, made strong magnets' net moments 14% too large on average, and gave moments to 13 of 22 that have no magnetic order. Its competing phases and elements may have used any of our builds. Put on one zero, their energies agreed within 0.13 meV per atom in nine of ten, but about one magnetic run in fifty ended in another state."}, "notes": ["The moments are spins alone, and a site's is that within a sphere whose radius is about 0.4 of its atom's shortest bond.", "Plain r²SCAN's moments in the antiferromagnetic metals that we tested were about right where the measured ones are large, but 1 to 2 μB too high where those are about 2 μB or less. Plain r²SCAN also gives moments, small or large, to many metals that have no magnetic order.", "Without a U, r²SCAN can turn an insulating sulfide or selenide with moments into a metal, as r²SCAN did GaV₄S₈ in our tests, though most such metals had no gap in HSE06 either."], "caution": "Some of these results are doubtful; see the notes after them.", "structure": {"cell": {"a": 6.628, "b": 11.468, "c": 6.826, "beta": 108.89}, "sites": [["Li", "2a", 0, 0, 0], ["Li", "4g", 0, 0.3312, 0], ["Mn", "2d", 0, 0.5, 0.5], ["Zr", "4h", 0, 0.1656, 0.5], ["Se", "4i", 0.2486, 0, 0.7464], ["Se", "8j", 0.2483, 0.3331, 0.7442]], "relaxed_in": "r²SCAN", "starting_structure": "a calculated one from the Alexandria database"}, "values": {"magnetic_order": "antiferromagnetic", "kind_of_order_is_decided_in_this_method": true, "net_moment_μB_per_formula_unit": 0.0, "site_moments_μB": {"Mn": [4.36, -4.36], "Zr": [0.2, -0.2]}, "list_of_orders": [{"order": "parallel spins", "energy_meV_per_magnetic_atom": 0}, {"order": "the ground state's order (spins opposed in none of the Mn–Mn pairs at 6.62 Å and all at 6.83 Å)", "energy_meV_per_magnetic_atom": 3.1}, {"order": "spins opposed in 1/3 of the Mn–Mn pairs at 6.62 Å and none at 6.83 Å", "energy_meV_per_magnetic_atom": 19.6}, {"order": "spins opposed in 2/3 of the Mn–Mn pairs at 6.62 Å and none at 6.83 Å", "energy_meV_per_magnetic_atom": 37}]}, "ground_state": {"method": "r²SCAN", "program": "dft", "energy_above_hull_meV_per_atom": 25}, "notes_on_the_results": {"notes": ["By their coarse meshes of k-points, the list's energies can be several meV off.", "Spins are parallel out to 6.62 Å, and opposed in all of the Mn–Mn pairs at 6.83 Å and in all at 7.82 Å. The spins form alternating (001) layers, 6.5 Å apart. With its spins parallel, the net moment is 4.03 μB per formula unit, which counts the spin outside the spheres too.", "This is the lowest state found from seven collinear starts. The list's distances and energies, per Mn, are from rougher runs with fewer k-points, on the structure relaxed from parallel spins. With the two compared states relaxed and with the full k-points, this state lies 5.9 meV per Mn below parallel spins. The list leaves out further states, from +38 up.", "The ground state's Fermi level lies about 0.5 eV above a gap of about 0.7 eV, with 2 electrons between them for every 24 atoms."]}}